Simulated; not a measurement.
{"formula": "Li2Ge2O5", "space_group": "Ccc2", "property": "electric field gradients and quadrupole couplings", "method": {"name": "r²SCAN", "program": "dft", "known_error": "In our tests on 74 crystals, 83 quadrupole couplings of various elements lay typically 10% from the measured ones, and within 25% four times in five, though small ones can be far off."}, "notes": ["The gradients are for atoms at rest. Vzz is the tensor's principal value of largest size. A coupling is the size of eQVzz/h, for the isotope's tabulated quadrupole moment Q (Stone, IAEA, INDC(NDS)-0833, 2021). A site's number counts its element's sites in the structure's order.", "The remaining notes are on the crystal's structure and ground state.", "The gap in r²SCAN is typically 20 to 30% too narrow, by our tests."], "caution": "Some of these results are doubtful; see the notes after them.", "values": {"sites": {"Li": {"Vzz_1e21_V_per_m2": 0.084, "asymmetry": 0.57, "Vzz_axis": "at 63° to its shortest bond (to O)", "isotope": "7Li", "quadrupole_coupling_size_MHz": 0.081, "highest_NQR_line_MHz": 0.043}, "Ge": {"Vzz_1e21_V_per_m2": -9.43, "asymmetry": 0.36, "isotope": "73Ge", "quadrupole_coupling_size_MHz": 44.7, "highest_NQR_line_MHz": 7.37}, "O1": {"Vzz_1e21_V_per_m2": 13.6, "asymmetry": 0.31, "isotope": "17O", "quadrupole_coupling_size_MHz": 8.44, "highest_NQR_line_MHz": 2.49}, "O2": {"Vzz_1e21_V_per_m2": 10.7, "asymmetry": 0.82, "isotope": "17O", "quadrupole_coupling_size_MHz": 6.6, "highest_NQR_line_MHz": 1.8}, "O3": {"Vzz_1e21_V_per_m2": 10.2, "asymmetry": 0.05, "isotope": "17O", "quadrupole_coupling_size_MHz": 6.3, "highest_NQR_line_MHz": 1.89}}}, "structure": {"cell": {"a": 5.945, "b": 15.299, "c": 4.959}, "sites": [["Li", "8d", 0.1499, 0.0553, 0], ["Ge", "8d", 0.1602, 0.3541, 0.4949], ["O", "4c", 0.25, 0.25, 0.4032], ["O", "8d", 0.113, 0.3653, 0.8471], ["O", "8d", 0.1609, 0.0666, 0.3868]], "relaxed_in": "r²SCAN", "starting_structure": "a calculated one from the Materials Project"}, "ground_state": {"method": "r²SCAN", "program": "dft", "energy_above_hull_meV_per_atom": 26, "magnetic_order": "none"}, "notes_on_the_results": {"notes": ["Where the asymmetry is near 1, Vzz's sign and axis say little."]}, "run_times": {"this_property": ["r²SCAN single point with electric field gradients (18 atoms, 200 k-points): 48 s on 4 vCPUs (Intel Xeon)."]}}